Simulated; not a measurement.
{"formula": "TaW", "space_group": "Fd-3m", "property": "vacancy", "of": {"defect": "Ta vacancy", "charge": 0}, "method": {"name": "r²SCAN supercell, relaxed in a fixed cell", "program": "dft", "known_error": "In 25 pure metals the vacancy's energy was 0.3 eV from the measured one on average and up to 1.1 eV off; no alloy or metallic compound was checked, and of magnetic compounds only two oxides, whose O vacancies were 0.3 and 0.9 eV too high."}, "notes": ["It is in a supercell of 64 atoms that repeats every 11.2 Å.", "In the compound the chemical potential of Ta is at most its element's, and wherever it is lower, the vacancy costs less by as much.", "The values leave out spin–orbit coupling."], "structure": {"origin_choice": 2, "cell": {"a": 6.449}, "sites": [["Ta", "8a", 0.125, 0.125, 0.125], ["W", "8b", 0.375, 0.375, 0.375]], "relaxed_in": "r²SCAN", "starting_structure": "an ordered model of a disordered alloy, made by putting other elements into a structure from the Materials Project or the Crystallography Open Database and relaxing it with the learned potential PET-OMat"}, "values": {"formation_energy_with_its_atom_put_in_its_element_eV": 3.38, "the_same_with_no_atom_moved_eV": 3.95, "element_as": "bcc Ta (space group Im-3m)", "change_of_net_moment_muB": 0.0}, "ground_state": {"method": "r²SCAN", "program": "dft", "energy_above_hull_meV_per_atom": 39, "magnetic_order": "none"}, "notes_on_the_results": {"notes": ["Relaxing moves the nearest atoms: 4 Ta by 0.16 Å inwards on average; 10 W by 0.01 Å inwards on average.", "A learned potential (PET-OMat) gave DFT its first guess, and found no other low minimum by pushing the atoms around this vacancy.", "The remaining notes are on the crystal's structure and ground state.", "The crystal lies 39 meV per atom above another structure of this formula, one from OQMD in space group Imma."]}, "run_times": {"this_property": ["The learned potential PET-OMat, relaxations of a supercell with a vacancy (63 atoms, 1 defect position): 32 s on 16 vCPUs (AMD EPYC).", "r²SCAN relaxation in a fixed cell, 2 runs (3×3×3 k-mesh, 4 steps): 32 s (63 atoms) and 34 s (64 atoms) on 16 vCPUs (AMD EPYC).", "r²SCAN single point, 4 runs (63 atoms): from 26 s (3×3×3 k-mesh) to 88 s (3×3×3 k-mesh, spin-polarised) on 16 vCPUs (AMD EPYC), summing to 4.4 min.", "r²SCAN single point, 2 runs (4 atoms): 4 s (432 k-points) and 7 s (3,456 k-points) on 4 vCPUs (AMD EPYC).", "Together these used 98 vCPU-minutes.", "Its runs, timed or not, include those on the perfect crystal, but not any shared ones behind its element's energy."]}}